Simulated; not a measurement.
{"formula": "Sc2AlCrO6", "space_group": "R3", "property": "dielectric response", "method": {"name": "r²SCAN+U (U = 1 eV on Cr) finite displacements for the vibrations and the Born charges, by forces and Berry phases, and HSE06 perturbation theory for the electronic permittivity, at 0 K, in its magnetic order", "program": "dft", "known_error": "In our tests of this method on magnetic insulators in which HSE06 gave a value, most of them with a U, the electronic permittivity was typically 5% from the measured one (12 crystals, whose mean errors reached 10%), and the static one typically 7% (15, many measured at room temperature, whose mean errors reached 21%)."}, "notes": ["The indices and the reflectance, at normal incidence, hold well below the gap and above the vibrations, and the polarisability is by Clausius and Mossotti's relation. A single permittivity is a mean over directions, and the single index and the reflectance follow from the mean electronic permittivity. The principal indices are listed lowest first, and the birefringence is their spread.", "Tensors have x along a and y in the plane of a and b, and a Born tensor is that of the atom at its site's listed position, with a row for each direction of the field. An element's sites are numbered in the structure's order.", "The listed frequencies are harmonic, at Γ and transverse, with each degenerate set given once. Stability away from Γ wasn't calculated.", "The static permittivity is for a cell that keeps its shape, so it leaves out any part from a piezoelectric strain.", "The remaining notes are on the crystal's structure and ground state.", "In our tests on oxides, the gap in r²SCAN with a U missed measured ones by 0.5 eV on average, and was about as often too wide as too narrow.", "r²SCAN+U can choose the wrong magnetic order, or give one to a crystal that really has none."], "caution": "Some of these results are doubtful; see the notes after them.", "structure": {"cell": {"a": 5.119, "c": 13.447}, "sites": [["Sc", "3a", 0, 0, 0], ["Sc", "3a", 0, 0, 0.4986], ["Al", "3a", 0, 0, 0.2126], ["Cr", "3a", 0, 0, 0.7104], ["O", "9b", 0.0508, 0.3423, 0.281], ["O", "9b", 0.0583, 0.6999, 0.7842]], "relaxed_in": "r²SCAN+U (U = 1 eV on Cr)", "starting_structure": "a calculated one from the Alexandria database"}, "values": {"static_permittivity": 14.3, "electronic_permittivity": 4.12, "ionic_permittivity": 10.2, "refractive_index": 2.03, "principal_refractive_indices": [1.996, 2.048, 2.048], "birefringence": 0.052, "reflectance_below_the_gap": 0.116, "electronic_polarisability_Å3_per_formula_unit": 12.4, "static_permittivity_tensor": [[13.9, 0, 0], [0, 13.9, 0], [0, 0, 15.1]], "electronic_permittivity_tensor": [[4.19, 0, 0], [0, 4.19, 0], [0, 0, 3.98]], "born_charges_e": [{"site": "Sc1", "mean": 3.87, "tensor": [[4.15, -0.29, 0], [0.29, 4.15, 0], [0, 0, 3.3]]}, {"site": "Sc2", "mean": 3.9, "tensor": [[3.93, 0.03, 0], [-0.03, 3.93, 0], [0, 0, 3.84]]}, {"site": "Al", "mean": 3.32, "tensor": [[3.29, 0.19, 0], [-0.19, 3.29, 0], [0, 0, 3.38]]}, {"site": "Cr", "mean": 2.96, "tensor": [[3.01, 0.18, 0], [-0.18, 3.01, 0], [0, 0, 2.86]]}, {"site": "O1", "mean": -2.32, "tensor": [[-2.32, -0.33, 0.35], [-0.24, -2.4, -0.29], [0.42, -0.35, -2.26]]}, {"site": "O2", "mean": -2.36, "tensor": [[-2.46, 0.03, 0.03], [0.02, -2.42, 0.65], [0.02, 0.73, -2.2]]}], "infrared_active_frequencies_cm-1": [237, 273, 275, 305, 326, 373, 374, 414, 426, 453, 459, 467, 507, 556, 560, 616, 617, 699], "permittivity_that_each_adds": [0.03, 1.59, 0.43, 1.27, 0.08, 0.58, 1.0, 0.52, 0.0, 2.39, 0.08, 0.82, 0.98, 0.22, 0.17, 0.0, 0.01, 0.0], "other_optical_frequencies_cm-1": [], "highest_polar_longitudinal_frequency_cm-1": 785}, "ground_state": {"method": "r²SCAN+U", "program": "dft", "energy_above_hull_meV_per_atom": 52, "magnetic_order": "antiferromagnetic"}, "notes_on_the_results": {"notes": ["Those differ slightly, which adds to the error of any difference between the runs, and can by itself fail a check.", "Perturbation theory here doesn't take r²SCAN with spin, so the electronic permittivity is HSE06's, on the same structure. The field's k-mesh was a little too coarse. So HSE06's response is corrected by half of the change that PBEsol+U shows from that mesh to a converged one, since HSE06's electronic permittivity changed by about that share in our tests. Uncorrected, the mean electronic permittivity is 4.10.", "Of the 10.2 that the ions add to the mean permittivity, 2.39 comes from the vibration at 453 cm⁻¹ (kinetic energy 71% O, 14% Cr and 13% Sc), 1.59 from that at 273 cm⁻¹ (64% Sc and 24% O) and 1.27 from that at 305 cm⁻¹ (49% Sc, 23% O and 22% Cr). The polar vibrations' mean frequency, weighted by what each adds and taken over inverse squares, is 364 cm⁻¹.", "The lowest optical vibration's kinetic energy is 74% Sc and 16% Cr, and the highest one's 99% O.", "For comparison, the crystal was relaxed again and calculated wholly in PBEsol, with a U of 2.8 eV on Cr. Its volume there is 0.7% smaller. Its gap on the k-mesh is then 3.32 eV. That gives a mean electronic permittivity of 4.85 and a static one of 15.2, with the lowest vibration at 233 cm⁻¹. That relaxation, and any run in PBEsol with phonons or Berry phases, count in this record's times, but not in its values."]}, "run_times": {"this_property": ["r²SCAN+U finite-difference Γ-point phonons with their ground state (20 atoms, 49 k-points, spin-polarised): 2.7 min on 16 vCPUs (AMD EPYC).", "r²SCAN+U single point with Berry-phase polarisation, 21 runs (20 atoms, 5×5×5 k-mesh, spin-polarised): 16 to 61 s each on 16 vCPUs, summing to 11 min.", "HSE06 single point (20 atoms, 16 k-points, spin-polarised): 42 s on 16 vCPUs (Intel Xeon).", "HSE06 DFPT permittivity and Born charges with their ground state (20 atoms, 16 k-points, spin-polarised): 8.4 min on 16 vCPUs (AMD EPYC).", "PBEsol+U single point (20 atoms, 49 k-points, spin-polarised): 22 s on 4 vCPUs (Intel Xeon).", "PBEsol+U single point, 2 runs (20 atoms, 242 k-points, spin-polarised): 22 s each on 16 vCPUs (Intel Xeon).", "PBEsol+U single point with band energies, 4 runs (20 atoms, 242 k-points, spin-polarised): from 7 s (bands at 15 k-points) to 23 s (bands at 48 k-points) on 16 vCPUs, summing to 62 s.", "PBEsol+U DFPT permittivity and Born charges with their ground state (20 atoms, 16 k-points, spin-polarised): 25 s on 16 vCPUs (AMD EPYC).", "PBEsol+U DFPT permittivity and Born charges with their ground state (20 atoms, 49 k-points, further k-points of its own for the field's response, spin-polarised): 11 s on 16 vCPUs (AMD EPYC).", "PBEsol+U relaxation (20 atoms, 49 k-points, spin-polarised, 5 steps): 7 s on 16 vCPUs (AMD EPYC).", "PBEsol+U DFPT Γ-point phonons, permittivity and Born charges with their ground state (20 atoms, 49 k-points, further k-points of its own for the field's response, spin-polarised): 32 s on 16 vCPUs (AMD EPYC).", "Together these used 6.9 vCPU-hours."]}}